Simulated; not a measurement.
{"formula": "NaYMnWO6", "space_group": "P2_1", "property": "Bader charges", "method": {"name": "r²SCAN+U (U = 1.7 eV on Mn and 3 eV on W), with Bader's analysis of the density", "program": "our DFT code", "known_error": "In our tests on over 100 crystals, our DFT code's and VASP's mean charges of an element differed by 0.01 e in the median, and by about 0.3 e at most, in perchlorates, where our DFT code's match a calculation with all the electrons."}, "notes": ["Sites are numbered by element in the order of the structure's list, and are given only where an element's atoms differ by 0.05 e or more.", "A Bader charge is not an oxidation state: in a salt it's usually smaller, and in an alloy it also counts how the atoms share the space.", "Our own script averages the atoms' charges, and gives any maximum of the density on a bond between two like atoms of a non-metal or metalloid to those atoms.", "The values leave out spin–orbit coupling.", "The remaining notes are on the crystal's structure and ground state.", "In our tests on oxides of divalent Mn or Ni, the gap in r²SCAN with a U was mostly too narrow, by up to 1.8 eV.", "With spin–orbit coupling a gap in r²SCAN+U is usually too narrow, so it needn't be nearer the real one than the gap without.", "r²SCAN+U can choose the wrong magnetic order, or give one to a crystal that really has none."], "caution": "The crystal's structure or ground state is in some doubt; see the notes after the results.", "structure": {"cell": {"a": 5.393, "b": 5.586, "c": 7.897, "beta": 90.22}, "sites": [["Na", "2a", 0.2483, 0, 0.499], ["Y", "2a", 0.234, 0.1001, 0.9989], ["Mn", "2a", 0.2519, 0.545, 0.7432], ["W", "2a", 0.263, 0.5346, 0.2594], ["O", "2a", 0.0306, 0.8428, 0.8193], ["O", "2a", 0.0689, 0.808, 0.1792], ["O", "2a", 0.1694, 0.5729, 0.48], ["O", "2a", 0.3637, 0.4923, 0.0066], ["O", "2a", 0.4092, 0.2303, 0.2844], ["O", "2a", 0.4395, 0.1994, 0.724]], "relaxed_in": "r²SCAN+U (U = 1.7 eV on Mn and 3 eV on W)", "starting_structure": "a calculated one from the Materials Project"}, "values": {"mean_charges_e": {"Na": 0.89, "Y": 2.26, "Mn": 1.58, "W": 3.16, "O": -1.31}, "charges_of_unlike_sites_e": {"O1": -1.36, "O2": -1.34, "O3": -1.24, "O4": -1.39, "O5": -1.29, "O6": -1.26}, "mean_basin_volumes_Å3": {"Na": 8.2, "Y": 11.9, "Mn": 9.7, "W": 8.7, "O": 13.4}}, "ground_state": {"method": "r²SCAN+U", "program": "our DFT code", "energy_above_hull_meV_per_atom": 0, "magnetic_order": "antiferromagnetic"}, "notes_on_the_results": {"notes": ["The remaining notes are on the crystal's structure and ground state.", "The ground state's band edges weren't searched for again with spin–orbit coupling, so its gap with that may be too wide."]}, "run_times": {"this_property": ["Our DFT code, r²SCAN+U single point with Bader charges (40 atoms, 96 k-points, spin-polarised): 90 s on 16 vCPUs (AMD EPYC)."]}}